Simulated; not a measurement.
{"formula": "Si2ON2", "space_group": "Cmc2_1", "property": "relaxed structure and ground state", "method": {"name": "vdW-DF2", "program": "VASP 6.6.1", "in_general": "The crystal is relaxed with density functional theory in VASP, a plane-wave PAW code, using vdW-DF2, a nonlocal van der Waals functional, with spin. DFT starts from a learned potential's guess (PET-MAD or PET-OMat) where that lies near the starting structure, and from the starting structure too where the guess goes far. A few collinear magnetic orders are tried wherever a moment survives, and the relaxation keeps the starting symmetry unless such an order lowers it. All this is at 0 K, for perfectly ordered crystals, without zero-point energy, spin–orbit coupling or a Hubbard U. VASP gives the energies, forces and stresses, and our own optimiser moves the atoms and the cell, with the stress corrected for the finite cutoff."}, "values": {"volume_Å3_per_atom": 12.33, "density_g_per_cm3": 2.7, "formation_energy_eV_per_atom": -1.608, "band_gap_eV": 4.69, "least_direct_gap_eV": 4.69, "magnetic_order": "none"}, "structure": {"cell": {"a": 8.992, "b": 5.564, "c": 4.93}, "sites": [["Si", "8b", 0.1769, 0.1514, 0], ["O", "4a", 0, 0.2147, 0.0527], ["N", "8b", 0.2181, 0.1236, 0.6561]], "relaxed_in": "vdW-DF2", "starting_structure": "a measured one from the Crystallography Open Database", "before_relaxation": {"space_group": "Cmc2_1", "cell": {"a": 8.872, "b": 5.492, "c": 4.849}, "sites": [["Si", "8b", 0.1768, 0.1511, 0], ["O", "4a", 0, 0.2127, 0.0515], ["N", "8b", 0.219, 0.1229, 0.6548]]}}, "measured": ["Measured at an unlisted temperature: a = 8.872 Å, b = 5.492 Å and c = 4.849 Å (Sjöberg et al., Acta Crystallographica C, 1991; COD 2000185). The relaxed volume is 4.4% larger. In the measured cell, the relaxed fractional coordinates put every atom within 0.02 Å of its measured place."], "notes_on_the_results": {"notes": ["Relaxed Si₂ON₂: space group Cmc2_1, 10 atoms in the primitive cell, 12.33 Å³ per atom, 2.70 g/cm³", "Neighbours: Si has 1 O at 1.65 Å and 3 N (1 at 1.74 and 2 at 1.75 Å) [SiON₃ tetrahedron]. O has 2 Si at 1.65 Å (149° apart). N has 3 Si (1 at 1.74 and 2 at 1.75 Å). The shortest Si–Si distance is 2.99 Å.", "Formation energy: −1.608 eV per atom, from Si (space group Fd-3m), O₂ molecules and N₂ molecules.", "Magnetism: no moments survive from a start with parallel spins.", "Band gap (vdW-DF2): 4.69 eV, direct, at Γ."]}, "run_times": {"this_calculation": ["VASP, vdW-DF2 single point, 2 runs (10 atoms): 31 s (36 k-points, spin-polarised, light settings) and 51 s (180 k-points) on 16 vCPUs (AMD EPYC).", "The learned potential PET-OMat, finite-difference Hessian to precondition DFT's relaxation (10 atoms): 13 s on 4 vCPUs (AMD EPYC).", "VASP, vdW-DF2 relaxation (10 atoms, 36 k-points, 4 steps): 60 s on 16 vCPUs (AMD EPYC).", "VASP, vdW-DF2 single point with band energies (10 atoms, 72 k-points, bands at 104 k-points): 62 s on 16 vCPUs (AMD EPYC).", "Together these used 55 vCPU-minutes."]}}